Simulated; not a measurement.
{"formula": "V3C2As", "space_group": "P6_3/mmc", "property": "electric field gradients and quadrupole couplings", "method": {"name": "r²SCAN", "program": "dft", "known_error": "In our tests on 74 crystals, none a known magnet or with a U, 83 quadrupole couplings lay typically 10% from the measured ones, but small ones can be far off, and in four salts with nearly degenerate d orbitals Fe's Mössbauer splittings were mostly 1.6 to 3 times too large."}, "notes": ["The gradients are for atoms at rest. Vzz is the tensor's principal value of largest size. A coupling is the size of eQVzz/h, for the isotope's tabulated quadrupole moment Q (Stone, IAEA, INDC(NDS)-0833, 2021). A site's number counts its element's sites in the structure's order.", "The gradients are those of the magnetic state, whose order, uneven filling of the orbitals or slight distortion can give a site a gradient or an asymmetry that the structure's symmetry forbids. Where it makes a site's atoms differ, the largest is given. An NQR line leaves out the hyperfine field of that order, which would split it."], "caution": "Some of these results are doubtful; see the notes after them.", "structure": {"cell": {"a": 3.042, "c": 16.199}, "sites": [["V", "2a", 0, 0, 0], ["V", "4f", "1/3", "2/3", 0.1355], ["C", "4f", "1/3", "2/3", 0.5743], ["As", "2b", 0, 0, 0.25]], "relaxed_in": "r²SCAN", "starting_structure": "a calculated one from the Open Quantum Materials Database"}, "values": {"sites": {"V1": {"Vzz_1e21_V_per_m2": -0.04}, "V2": {"Vzz_1e21_V_per_m2": 1.99, "asymmetry": 0.0, "isotope": "51V", "quadrupole_coupling_size_MHz": 2.5, "highest_NQR_line_MHz": 0.535}, "C": {"Vzz_1e21_V_per_m2": 0.51, "asymmetry": 0.0}, "As": {"Vzz_1e21_V_per_m2": -11.5, "asymmetry": 0.0, "Vzz_axis": "along c", "isotope": "75As", "quadrupole_coupling_size_MHz": 86.8, "highest_NQR_line_MHz": 43.4}}}, "ground_state": {"method": "r²SCAN", "program": "dft", "energy_above_hull_meV_per_atom": 62, "magnetic_order": "ferromagnetic", "kind_of_order_is_decided_in_this_method": false}, "notes_on_the_results": {"notes": ["By Löwdin's projections, As's p orbital along the axis of Vzz holds 1.35 electrons, and the two across it 1.17 each on average. These counts move charge from anions to cations, so they compare only between sites with like neighbours, and to about 0.03 electron. In our tests an imbalance of under 0.2 electron followed the gradient poorly.", "At V1, V2 and C, a coarser mesh of k-points may change the gradient by up to a quarter, or by 0.04 × 10²¹ V/m² where it is small.", "At V1 the asymmetry comes out as 0.00, and 51V's coupling and highest NQR line as 0.048 and 0.01 MHz. Only Vzz is given as a value, and it shows only that the gradient is near zero, since in a metal so small a one may be mostly the k-mesh's noise.", "The remaining notes are on the crystal's structure and ground state.", "The magnetic order is undecided, since the lowest states are too close to rank with confidence. DFT often gives a metal weak moments that the real one lacks, so this one's may not be real."]}, "run_times": {"this_property": ["r²SCAN single point with electric field gradients, 2 runs (12 atoms, spin-polarised): 21 s (768 k-points) and 55 s (1,764 k-points) on 16 vCPUs (AMD EPYC).", "r²SCAN single point (12 atoms, 768 k-points, spin-polarised): 25 s on 16 vCPUs (AMD EPYC).", "Together these used 27 vCPU-minutes."]}}